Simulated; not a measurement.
{"formula": "YPb2", "space_group": "Cmcm", "property": "plasma frequency and Fermi velocity", "method": {"name": "r²SCAN", "program": "The DFT code and BoltzTraP2 26.3.1", "known_error": "In our tests on 28 metals, its plasma frequencies missed the measured ones by 13% in the median and were mostly too high, most of all in the magnets Fe and FeSn, at 1.7 and 2.6 times the measured."}, "notes": ["BoltzTraP2 interpolated the bands from 528 irreducible k-points. The sums over the Fermi surface are at 300 K, without spin–orbit coupling. The plasma frequency is Drude's, unscreened. All electrons are taken to have one mean free path λ, which isn't calculated. Correlations that make electrons heavier are left out."], "caution": "The crystal's structure or ground state is in some doubt; see the notes after the results.", "structure": {"cell": {"a": 4.515, "b": 16.888, "c": 4.49}, "sites": [["Y", "4c", 0, 0.0971, 0.25], ["Pb", "4c", 0, 0.4343, 0.25], ["Pb", "4c", 0, 0.7484, 0.25]], "relaxed_in": "r²SCAN", "starting_structure": "a measured one from the Crystallography Open Database"}, "values": {"plasma_frequency_eV": 5.16, "rms_fermi_velocity_1e5_m_per_s": 8.08, "resistivity_times_mean_free_path_1e-16_ohm_m2": 16.0, "lowest_plasma_frequency_eV": 4.4, "highest_plasma_frequency_eV": 6.08, "resistivity_times_mean_free_path_along_best_axis_1e-16_ohm_m2": 12.1, "resistivity_times_mean_free_path_along_worst_axis_1e-16_ohm_m2": 19.9}, "ground_state": {"method": "r²SCAN", "program": "dft", "energy_above_hull_meV_per_atom": 0, "magnetic_order": "none"}, "notes_on_the_results": {"notes": ["The plasma frequency is 6.08 eV along c, 4.84 along a and 4.40 along b, with a root mean square of 5.16. On their own k-mesh, these sums have 0.44 states per eV and atom at the Fermi level.", "The resistivity times λ is 12.1 × 10⁻¹⁶ Ω m² along c, 18.1 along a and 19.9 along b, with a harmonic mean of 16.0.", "The remaining notes are on the crystal's structure and ground state.", "Learned potentials relaxed some other structures of this formula and put them higher, and DFT didn't calculate them, so one may still be lower.", "Spin–orbit coupling takes the ground state's density of states at the Fermi level from 0.45 to 0.55 per eV per atom."]}, "run_times": {"this_property": ["r²SCAN single point with band energies (6 atoms, 280 k-points, bands at 88 k-points): 12 s on 4 vCPUs (AMD EPYC).", "r²SCAN single point with band energies, 4 runs (6 atoms, 280 k-points): from 9 s (bands at 528 k-points) to 11 s (bands at 320 k-points) on 16 vCPUs (AMD EPYC), summing to 39 s.", "BoltzTraP2, band interpolation and Boltzmann transport, 3 runs (6 atoms, 4 bands): from 5 s (88 irreducible k-points) to 12 s (528 irreducible k-points) on 4 vCPUs (AMD EPYC), summing to 24 s.", "Together these used 13 vCPU-minutes."]}}